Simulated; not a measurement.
{"series": "A free film of GeO2, about 1.5 nm thick, at its crystal's own lattice, bare", "what_changes": "the phase and its face", "about": "These values are gathered from the members' own records, and the series may have further members that aren't given here. A pair of members is compared in the methods that have both. The methods disagree on it if two put it in opposite orders, each by more than any stated margin, and it's otherwise too close to tell if one is within that margin. Signs are counted likewise. A percentage is null where the mean size is within the margin. Agreement between methods doesn't show that they're right.", "quantities": [{"quantity": "the mean surface energy of its two faces, in J/m²", "methods_and_checks": ["Single points, in VASP unless another code is named, on r²SCAN+rVV10 structures that the learned potential PET-MAD searched, at 0 K with static nuclei. One-shot HSE06 is HSE06's energy and levels on r²SCAN+rVV10's orbitals, without self-consistency. r²SCAN+rVV10's bare surface energies, as means over Wulff shapes, against 17 measured on oxides, nearly all by calorimetry on powders: 28% off on average (our mark is 25%), and 7 are too large in size; the changes between them are 79% off (mark 50%), and 37 of 49 go the right way. This missed our marks. The measurements disagree too: monoclinic ZrO2 has 3.45 J/m² by its heat of solution (Radha et al., 2009), and 1.93 by that of adsorbing water (Drazin and Castro, 2015). r²SCAN+rVV10's shifts of the outer atoms, against 18 from diffraction on TiO2, Al2O3, MgO and ZnO: 64% off on average (our mark is 40%), and 12 are too large in size; 16 of 18 have the right sign. This missed our marks. A search with twice the effort, from another seed, found a lower form, by over 0.02 J/m², in 0 of 40 bare films that keep their phase. The largest gain was 0.00 J/m², or 0% of their mean surface energy. The records give the forms so found, but a film with no such start may have missed as much."], "members": [{"member": "rutile (P4₂/mnm), (001) with 10 layers (1.4 nm)", "r²SCAN+rVV10": 2.563, "r²SCAN": 2.302, "PBEsol": 2.155, "LDA": 2.502, "one-shot HSE06": 2.181}, {"member": "rutile (P4₂/mnm), (100) with 6 layers (1.3 nm)", "r²SCAN+rVV10": 1.475, "r²SCAN": 1.193, "PBEsol": 1.034, "LDA": 1.37, "one-shot HSE06": 1.042, "HSE06": 1.035}, {"member": "rutile (P4₂/mnm), (101) with 6 layers (1.4 nm)", "r²SCAN+rVV10": 2.064, "r²SCAN": 1.791, "PBEsol": 1.607, "LDA": 1.944, "one-shot HSE06": 1.602}, {"member": "rutile (P4₂/mnm), (110) with 4 layers (1.2 nm)", "r²SCAN+rVV10": 1.423, "r²SCAN": 1.157, "PBEsol": 0.999, "LDA": 1.276, "one-shot HSE06": 1.027}, {"member": "α-PbO₂-type (Pbcn), (001) with 6 layers (1.4 nm)", "r²SCAN+rVV10": 1.725, "r²SCAN": 1.422, "PBEsol": 1.228, "LDA": 1.569, "one-shot HSE06": 1.212}, {"member": "α-PbO₂-type (Pbcn), (100) with 6 layers (1.3 nm)", "r²SCAN+rVV10": 2.103, "r²SCAN": 1.813, "PBEsol": 1.632, "LDA": 1.917, "one-shot HSE06": 1.642}, {"member": "α-PbO₂-type (Pbcn), (110) with 4 layers (1.3 nm)", "r²SCAN+rVV10": 1.705, "r²SCAN": 1.441, "PBEsol": 1.295, "LDA": 1.534, "one-shot HSE06": 1.293}], "agreement": {"margin": 0.02, "all methods": {"on_each_member's_sign": {"agree": 7, "disagree": 0}, "on_each_pair's_order": {"agree": 18, "disagree": 2, "too_close_to_tell": 1}}, "r²SCAN against r²SCAN+rVV10": {"on_each_member's_sign": {"agree": 7, "disagree": 0}, "on_each_pair's_order": {"agree": 20, "disagree": 0, "too_close_to_tell": 1}, "mean_difference": -0.277, "mean_absolute_difference_as_percent_of_the_mean_size": 14.8, "mean_absolute_difference_in_changes_between_members_as_percent_of_their_mean_size": 3.9}, "PBEsol against r²SCAN+rVV10": {"on_each_member's_sign": {"agree": 7, "disagree": 0}, "on_each_pair's_order": {"agree": 20, "disagree": 0, "too_close_to_tell": 1}, "mean_difference": -0.444, "mean_absolute_difference_as_percent_of_the_mean_size": 23.8, "mean_absolute_difference_in_changes_between_members_as_percent_of_their_mean_size": 8.4}, "LDA against r²SCAN+rVV10": {"on_each_member's_sign": {"agree": 7, "disagree": 0}, "on_each_pair's_order": {"agree": 19, "disagree": 1, "too_close_to_tell": 1}, "mean_difference": -0.135, "mean_absolute_difference_as_percent_of_the_mean_size": 7.2, "mean_absolute_difference_in_changes_between_members_as_percent_of_their_mean_size": 10.8}, "one-shot HSE06 against r²SCAN+rVV10": {"on_each_member's_sign": {"agree": 7, "disagree": 0}, "on_each_pair's_order": {"agree": 19, "disagree": 0, "too_close_to_tell": 2}, "mean_difference": -0.437, "mean_absolute_difference_as_percent_of_the_mean_size": 23.4, "mean_absolute_difference_in_changes_between_members_as_percent_of_their_mean_size": 11.4}}}, {"quantity": "the film's energy over the compound's usual crystal, in meV per cation", "methods_and_checks": ["Single points, in VASP unless another code is named, on r²SCAN+rVV10 structures that the learned potential PET-MAD searched, at 0 K with static nuclei. One-shot HSE06 is HSE06's energy and levels on r²SCAN+rVV10's orbitals, without self-consistency. r²SCAN+rVV10's bare surface energies, as means over Wulff shapes, against 17 measured on oxides, nearly all by calorimetry on powders: 28% off on average (our mark is 25%), and 7 are too large in size; the changes between them are 79% off (mark 50%), and 37 of 49 go the right way. This missed our marks. The measurements disagree too: monoclinic ZrO2 has 3.45 J/m² by its heat of solution (Radha et al., 2009), and 1.93 by that of adsorbing water (Drazin and Castro, 2015). r²SCAN+rVV10's shifts of the outer atoms, against 18 from diffraction on TiO2, Al2O3, MgO and ZnO: 64% off on average (our mark is 40%), and 12 are too large in size; 16 of 18 have the right sign. This missed our marks. A search with twice the effort, from another seed, found a lower form, by over 0.02 J/m², in 0 of 40 bare films that keep their phase. The largest gain was 0.00 J/m², or 0% of their mean surface energy. The records give the forms so found, but a film with no such start may have missed as much."], "members": [{"member": "rutile (P4₂/mnm), (001) with 10 layers (1.4 nm)", "r²SCAN+rVV10": 620.5, "r²SCAN": 557.5, "PBEsol": 521.8, "LDA": 605.8, "one-shot HSE06": 528.0}, {"member": "rutile (P4₂/mnm), (100) with 6 layers (1.3 nm)", "r²SCAN+rVV10": 388.5, "r²SCAN": 314.4, "PBEsol": 272.4, "LDA": 360.8, "one-shot HSE06": 274.6, "HSE06": 272.7}, {"member": "rutile (P4₂/mnm), (101) with 6 layers (1.4 nm)", "r²SCAN+rVV10": 497.4, "r²SCAN": 431.6, "PBEsol": 387.3, "LDA": 468.4, "one-shot HSE06": 386.0}, {"member": "rutile (P4₂/mnm), (110) with 4 layers (1.2 nm)", "r²SCAN+rVV10": 397.5, "r²SCAN": 323.3, "PBEsol": 279.1, "LDA": 356.6, "one-shot HSE06": 286.9}, {"member": "α-PbO₂-type (Pbcn), (001) with 6 layers (1.4 nm)", "r²SCAN+rVV10": 510.9, "r²SCAN": 447.9, "PBEsol": 390.9, "LDA": 465.5, "one-shot HSE06": 403.9}, {"member": "α-PbO₂-type (Pbcn), (100) with 6 layers (1.3 nm)", "r²SCAN+rVV10": 655.5, "r²SCAN": 588.1, "PBEsol": 529.5, "LDA": 598.0, "one-shot HSE06": 549.1}, {"member": "α-PbO₂-type (Pbcn), (110) with 4 layers (1.3 nm)", "r²SCAN+rVV10": 534.3, "r²SCAN": 476.3, "PBEsol": 428.3, "LDA": 482.5, "one-shot HSE06": 444.8}], "agreement": {"margin": 3.0, "all methods": {"on_each_member's_sign": {"agree": 7, "disagree": 0}, "on_each_pair's_order": {"agree": 18, "disagree": 2, "too_close_to_tell": 1}}, "r²SCAN against r²SCAN+rVV10": {"on_each_member's_sign": {"agree": 7, "disagree": 0}, "on_each_pair's_order": {"agree": 21, "disagree": 0}, "mean_difference": -66.5, "mean_absolute_difference_as_percent_of_the_mean_size": 12.9, "mean_absolute_difference_in_changes_between_members_as_percent_of_their_mean_size": 5.9}, "PBEsol against r²SCAN+rVV10": {"on_each_member's_sign": {"agree": 7, "disagree": 0}, "on_each_pair's_order": {"agree": 21, "disagree": 0}, "mean_difference": -114.0, "mean_absolute_difference_as_percent_of_the_mean_size": 22.1, "mean_absolute_difference_in_changes_between_members_as_percent_of_their_mean_size": 9.2}, "LDA against r²SCAN+rVV10": {"on_each_member's_sign": {"agree": 7, "disagree": 0}, "on_each_pair's_order": {"agree": 18, "disagree": 2, "too_close_to_tell": 1}, "mean_difference": -38.1, "mean_absolute_difference_as_percent_of_the_mean_size": 7.4, "mean_absolute_difference_in_changes_between_members_as_percent_of_their_mean_size": 15.0}, "one-shot HSE06 against r²SCAN+rVV10": {"on_each_member's_sign": {"agree": 7, "disagree": 0}, "on_each_pair's_order": {"agree": 21, "disagree": 0}, "mean_difference": -104.0, "mean_absolute_difference_as_percent_of_the_mean_size": 20.3, "mean_absolute_difference_in_changes_between_members_as_percent_of_their_mean_size": 9.0}}}, {"quantity": "the film's gap, in eV", "methods_and_checks": ["Single points, in VASP unless another code is named, on r²SCAN+rVV10 structures that the learned potential PET-MAD searched, at 0 K with static nuclei. One-shot HSE06 is HSE06's energy and levels on r²SCAN+rVV10's orbitals, without self-consistency. The crystals' ionisation energies in HSE06, one-shot or self-consistent, against 9 from photoemission on oxides and GaN: 7% off on average (our mark is 10%), and 3 are too large in size; the changes between them are 71% off (mark 50%), and 24 of 27 go the right way. This missed our marks. A search with twice the effort, from another seed, found a lower form, by over 0.02 J/m², in 0 of 40 bare films that keep their phase. The largest gain was 0.00 J/m², or 0% of their mean surface energy. The records give the forms so found, but a film with no such start may have missed as much. One-shot gaps are wider than self-consistent ones by 10% in TiO2, 32% in CeO2, and within 5% of them in our other compounds that had both."], "members": [{"member": "rutile (P4₂/mnm), (001) with 10 layers (1.4 nm)", "r²SCAN+rVV10": 1.38, "one-shot HSE06": 2.61}, {"member": "rutile (P4₂/mnm), (100) with 6 layers (1.3 nm)", "r²SCAN+rVV10": 2.77, "one-shot HSE06": 3.97, "HSE06": 4.03}, {"member": "rutile (P4₂/mnm), (101) with 6 layers (1.4 nm)", "r²SCAN+rVV10": 2.23, "one-shot HSE06": 3.45}, {"member": "rutile (P4₂/mnm), (110) with 4 layers (1.2 nm)", "r²SCAN+rVV10": 2.2, "one-shot HSE06": 3.38}, {"member": "α-PbO₂-type (Pbcn), (001) with 6 layers (1.4 nm)", "r²SCAN+rVV10": 3.21, "one-shot HSE06": 4.37}, {"member": "α-PbO₂-type (Pbcn), (100) with 6 layers (1.3 nm)", "r²SCAN+rVV10": 2.42, "one-shot HSE06": 3.59}, {"member": "α-PbO₂-type (Pbcn), (110) with 4 layers (1.3 nm)", "r²SCAN+rVV10": 2.41, "one-shot HSE06": 3.63}], "agreement": {"margin": 0.05, "all methods": {"on_each_member's_sign": {"agree": 7, "disagree": 0}, "on_each_pair's_order": {"agree": 19, "disagree": 0, "too_close_to_tell": 2}}, "one-shot HSE06 against r²SCAN+rVV10": {"on_each_member's_sign": {"agree": 7, "disagree": 0}, "on_each_pair's_order": {"agree": 19, "disagree": 0, "too_close_to_tell": 2}, "mean_difference": 1.2, "mean_absolute_difference_as_percent_of_the_mean_size": 50.4, "mean_absolute_difference_in_changes_between_members_as_percent_of_their_mean_size": 5.1}}}, {"quantity": "the crystal's ionisation energy through the film's faces, as their mean, in eV", "methods_and_checks": ["Single points, in VASP unless another code is named, on r²SCAN+rVV10 structures that the learned potential PET-MAD searched, at 0 K with static nuclei. One-shot HSE06 is HSE06's energy and levels on r²SCAN+rVV10's orbitals, without self-consistency. The crystals' ionisation energies in HSE06, one-shot or self-consistent, against 9 from photoemission on oxides and GaN: 7% off on average (our mark is 10%), and 3 are too large in size; the changes between them are 71% off (mark 50%), and 24 of 27 go the right way. This missed our marks. A search with twice the effort, from another seed, found a lower form, by over 0.02 J/m², in 0 of 40 bare films that keep their phase. The largest gain was 0.00 J/m², or 0% of their mean surface energy. The records give the forms so found, but a film with no such start may have missed as much. One-shot gaps are wider than self-consistent ones by 10% in TiO2, 32% in CeO2, and within 5% of them in our other compounds that had both."], "members": [{"member": "rutile (P4₂/mnm), (001) with 10 layers (1.4 nm)", "r²SCAN+rVV10": 7.12, "one-shot HSE06": 8.01}, {"member": "rutile (P4₂/mnm), (100) with 6 layers (1.3 nm)", "r²SCAN+rVV10": 8.64, "one-shot HSE06": 9.55, "HSE06": 9.57}, {"member": "rutile (P4₂/mnm), (101) with 6 layers (1.4 nm)", "r²SCAN+rVV10": 7.75, "one-shot HSE06": 8.65}, {"member": "rutile (P4₂/mnm), (110) with 4 layers (1.2 nm)", "r²SCAN+rVV10": 8.54, "one-shot HSE06": 9.43}, {"member": "α-PbO₂-type (Pbcn), (001) with 6 layers (1.4 nm)", "r²SCAN+rVV10": 9.08, "one-shot HSE06": 9.92}, {"member": "α-PbO₂-type (Pbcn), (100) with 6 layers (1.3 nm)", "r²SCAN+rVV10": 9.27, "one-shot HSE06": 10.11}, {"member": "α-PbO₂-type (Pbcn), (110) with 4 layers (1.3 nm)", "r²SCAN+rVV10": 8.3, "one-shot HSE06": 9.15}], "agreement": {"margin": 0.05, "all methods": {"on_each_member's_sign": {"agree": 7, "disagree": 0}, "on_each_pair's_order": {"agree": 21, "disagree": 0}}, "one-shot HSE06 against r²SCAN+rVV10": {"on_each_member's_sign": {"agree": 7, "disagree": 0}, "on_each_pair's_order": {"agree": 21, "disagree": 0}, "mean_difference": 0.874, "mean_absolute_difference_as_percent_of_the_mean_size": 10.4, "mean_absolute_difference_in_changes_between_members_as_percent_of_their_mean_size": 3.9}}}, {"quantity": "the mean surface stress, in N/m", "methods_and_checks": ["Single points, in VASP unless another code is named, on r²SCAN+rVV10 structures that the learned potential PET-MAD searched, at 0 K with static nuclei. One-shot HSE06 is HSE06's energy and levels on r²SCAN+rVV10's orbitals, without self-consistency. It hasn't been checked against measurements. A search with twice the effort, from another seed, found a lower form, by over 0.02 J/m², in 0 of 40 bare films that keep their phase. The largest gain was 0.00 J/m², or 0% of their mean surface energy. The records give the forms so found, but a film with no such start may have missed as much."], "members": [{"member": "rutile (P4₂/mnm), (001) with 10 layers (1.4 nm)", "r²SCAN+rVV10": 4.72}, {"member": "rutile (P4₂/mnm), (100) with 6 layers (1.3 nm)", "r²SCAN+rVV10": 2.67}, {"member": "rutile (P4₂/mnm), (101) with 6 layers (1.4 nm)", "r²SCAN+rVV10": 0.59}, {"member": "rutile (P4₂/mnm), (110) with 4 layers (1.2 nm)", "r²SCAN+rVV10": 1.78}, {"member": "α-PbO₂-type (Pbcn), (001) with 6 layers (1.4 nm)", "r²SCAN+rVV10": -3.23}, {"member": "α-PbO₂-type (Pbcn), (100) with 6 layers (1.3 nm)", "r²SCAN+rVV10": -2.94}, {"member": "α-PbO₂-type (Pbcn), (110) with 4 layers (1.3 nm)", "r²SCAN+rVV10": -2.44}]}]}